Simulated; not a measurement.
{"material": "amorphous Ge₃₉As₂₉Te₃₂", "family": "selector and phase-change alloys", "design": {"base": "Ge", "second": "Te", "second_percent": 32, "third": "As", "third_percent": 29, "fourth": null, "fourth_percent": 0}, "nominal_atomic_percent": {"As": 29.0, "Ge": 39.0, "Te": 32.0}, "method": "One cell of this glass, which learned potentials quenched from the melt and DFT then relaxed. One cell's values scatter about the glass's. The melts were cooled under a load, which was chosen to bring six trial glasses near their measured densities. So fast a quench leaves more disorder than a real glass has, and the composition may really crystallise or unmix. VASP then calculated the cells in r²SCAN+rVV10 at one k-point, without spin. A cell counts as relaxed if no force is over 0.15 eV/Å. A learned potential proposes how the ions follow a strain or a field, and directions in which it slides are pinned. That can leave one cell's modulus a fifth too high. The moduli are Voigt's averages, an upper bound. Neighbours are counted within 0.4 Å of the sum of their covalent radii but not across four-membered rings, and their means are over the atoms. The mean bond length averages each kind of bond's median. The formation energy is from the elements' crystals and molecules, whose runs had their own cutoff and k-meshes, with no correction. The electrons' responses are plain r²SCAN's. The spectrum is of independent electrons on a finer mesh, with the empty bands raised by HSE06's shift. Tauc's line is fitted where α is 100,000 to 400,000 per cm. The index is at 1550 nm, from that spectrum alone. The index leaves out the defects' absorption, below the Tauc gap or under 0.25 eV in r²SCAN. A nearly gapless cell's index can be a fifth from the others'.", "check_against_measurements": {"summary": "Against measurements on chalcogenide films and glasses, this method's mean error, and its root-mean-square error in a change, were: density 3% low and 4% (32 cases, and 1 with no value); Young's modulus 14% low and 20% (32 cases); index 7% high and 11% (18 cases); dielectric constant κ 4% high and 24% (8 cases, and 2 with no value); Tauc gap 22% low and 29% (27 cases). Over amorphous materials of all sorts, they were 1% high and 2% for 50 bond lengths, and 1% high and 13% for 53 coordination numbers. Between like materials the Tauc gap did no better than predicting no change. There were too few cases to judge dielectric constant κ. No formation energy or thermal conductivity was compared.", "properties": {"density": {"bar": "met", "least_change_taken_as_resolved": "10%"}, "Young's modulus": {"bar": "missed, with an error in a change of 20%, against a bar of 13% and 44% for predicting no change", "least_change_taken_as_resolved": "22%"}, "refractive index": {"bar": "missed, with an error in a change of 11%, against a bar of 3.5% and 22% for predicting no change", "least_change_taken_as_resolved": "13%"}, "mean bond length": {"bar": "missed, with an error in a change of 2.7% among films, against a bar of 2% and 22% for predicting no change", "least_change_taken_as_resolved": "4%"}, "mean coordination number": {"bar": "missed, with an error in a change of 13% (15% among films), against a bar of 10% and 69% for predicting no change", "least_change_taken_as_resolved": "17%"}}, "failed": {"Tauc gap, between like materials": "an error in a change of 29%, against a bar of 9% and 24% for predicting no change"}}, "atoms_in_the_cell": {"As": 30, "Ge": 40, "Te": 33}, "density_g_per_cm3": 5.23, "youngs_modulus_gpa": 35.174, "mean_coordination": 3.146, "mean_bond_length_angstrom": 2.587, "formation_energy_ev_per_atom": 0.085, "static_dielectric_constant": 24.875, "refractive_index": 4.757, "tauc_gap_ev": 0.312, "bulk_modulus_gpa": 22.826, "shear_modulus_gpa": 14.147, "electronic_dielectric_constant": 17.533, "hse06_gap_between_levels_at_gamma_ev": 0.632, "failures": [], "structure_from_the_learned_potential": {"cubic_cell_side_angstrom": 14.367, "positions_angstrom": {"As": [[1.652, 13.542, 11.079], [0.52, 0.668, 3.998], [4.749, 1.782, 9.857], [13.884, 7.485, 3.125], [2.056, 12.098, 7.193], [10.625, 8.818, 11.672], [4.943, 7.55, 11.197], [12.327, 5.703, 2.258], [8.155, 8.723, 12.661], [4.43, 1.219, 6.156], [1.653, 3.418, 11.592], [10.012, 5.056, 11.381], [11.843, 14.263, 12.378], [2.12, 6.998, 14.35], [11.055, 12.751, 7.685], [12.948, 14.212, 8.347], [14.106, 12.576, 9.773], [2.297, 9.802, 2.149], [0.595, 2.45, 13.649], [13.78, 2.747, 3.19], [12.759, 3.424, 13.062], [0.442, 8.496, 1.086], [13.224, 3.005, 10.669], [3.924, 8.108, 1.258], [0.248, 4.084, 5.117], [6.993, 4.012, 9.973], [12.279, 10.191, 12.965], [7.208, 8.303, 10.42], [10.823, 5.956, 4.257], [11.144, 0.127, 5.146]], "Ge": [[5.004, 14.334, 8.207], [11.098, 6.771, 12.857], [6.149, 4.047, 3.915], [4.213, 10.556, 10.353], [3.098, 7.688, 9.364], [12.247, 12.077, 11.369], [4.898, 6.132, 2.522], [8.294, 6.117, 9.9], [4.585, 3.898, 6.332], [7.264, 13.319, 7.961], [0.471, 10.485, 8.311], [3.369, 12.678, 9.158], [10.798, 7.172, 0.991], [2.322, 1.438, 10.226], [1.959, 0.495, 1.904], [6.803, 4.274, 7.494], [1.226, 5.782, 3.619], [5.645, 9.086, 14.032], [7.287, 13.965, 0.768], [4.914, 5.187, 10.479], [14.322, 0.236, 12.739], [11.808, 1.06, 10.19], [12.91, 7.278, 7.107], [5.542, 0.236, 4.107], [12.58, 10.881, 7.064], [7.904, 0.558, 3.076], [8.52, 6.443, 1.579], [12.273, 13.213, 1.553], [2.511, 9.158, 4.559], [12.981, 13.456, 3.926], [9.821, 3.709, 4.072], [2.082, 0.205, 6.106], [9.034, 13.89, 11.507], [11.046, 11.282, 0.476], [11.45, 1.95, 3.51], [5.516, 0.394, 11.712], [3.811, 10.727, 6.081], [11.87, 4.794, 9.752], [12.546, 5.236, 5.829], [4.914, 13.057, 0.524]], "Te": [[13.586, 5.944, 13.023], [2.161, 4.779, 1.4], [3.931, 11.116, 13.481], [6.185, 11.889, 5.789], [13.51, 6.829, 9.578], [3.697, 12.952, 2.926], [8.279, 6.428, 7.266], [1.619, 9.614, 10.706], [4.038, 3.978, 12.633], [7.046, 7.656, 3.432], [8.325, 3.848, 1.92], [3.529, 6.646, 4.792], [13.762, 11.147, 4.665], [8.021, 2.57, 5.725], [9.359, 12.895, 4.039], [10.959, 8.893, 6.667], [4.809, 9.137, 7.9], [4.701, 2.314, 2.566], [9.333, 1.352, 9.48], [3.171, 4.883, 8.474], [0.32, 12.947, 0.465], [3.607, 0.505, 13.534], [7.234, 10.017, 1.716], [10.192, 11.539, 9.84], [0.974, 8.168, 6.641], [6.727, 12.58, 10.661], [8.563, 11.913, 14.018], [11.395, 3.587, 7.445], [11.037, 1.086, 1.065], [1.17, 1.926, 7.931], [7.427, 6.313, 13.598], [11.078, 9.446, 2.301], [7.488, 1.413, 13.163]]}}, "structure_relaxed_by_dft": {"cubic_cell_side_angstrom": 14.379, "positions_angstrom": {"As": [[1.812, 13.444, 10.879], [0.547, 0.68, 4.028], [4.703, 1.776, 9.803], [13.941, 7.559, 3.058], [1.998, 12.023, 7.013], [11.059, 8.982, 11.719], [4.799, 7.481, 11.206], [12.308, 5.76, 2.273], [7.848, 8.497, 12.826], [4.436, 1.328, 6.179], [1.592, 3.36, 11.543], [9.932, 5.181, 11.544], [11.762, 14.244, 12.459], [2.152, 6.826, 14.229], [11.041, 12.711, 7.816], [12.93, 14.252, 8.394], [14.152, 12.612, 9.727], [2.582, 9.777, 1.738], [0.604, 2.376, 13.64], [13.789, 2.775, 3.282], [12.757, 3.298, 13.132], [0.599, 8.467, 0.953], [13.177, 2.983, 10.714], [4.064, 7.987, 0.969], [0.282, 4.128, 5.182], [6.99, 4.04, 9.997], [12.613, 10.262, 13.012], [7.048, 8.301, 10.513], [10.858, 6.06, 4.323], [11.119, 0.182, 5.299]], "Ge": [[4.976, 14.356, 8.17], [11.174, 6.908, 12.901], [6.124, 4.172, 3.965], [4.177, 10.569, 10.153], [2.972, 7.626, 9.299], [12.355, 12.122, 11.419], [4.991, 6.213, 2.556], [8.23, 6.186, 9.976], [4.617, 3.958, 6.329], [7.26, 13.392, 7.899], [0.481, 10.439, 8.241], [3.32, 12.633, 8.963], [10.755, 7.212, 0.979], [2.266, 1.394, 10.149], [1.931, 0.413, 1.893], [6.823, 4.351, 7.514], [1.215, 5.826, 3.603], [5.778, 9.265, 14.013], [7.418, 13.896, 0.748], [4.861, 5.161, 10.442], [14.342, 0.114, 12.701], [11.778, 1.029, 10.276], [12.971, 7.186, 7.336], [5.562, 0.372, 4.099], [12.565, 10.848, 7.177], [7.969, 0.589, 3.015], [8.468, 6.475, 1.589], [12.221, 13.276, 1.704], [2.254, 9.386, 4.213], [12.973, 13.505, 4.078], [9.828, 3.815, 4.135], [2.182, 0.18, 6.043], [9.03, 13.84, 11.538], [11.169, 11.352, 0.408], [11.451, 2.019, 3.655], [5.553, 0.402, 11.677], [3.792, 10.638, 5.893], [11.769, 4.76, 9.878], [12.557, 5.241, 5.924], [5.012, 13.062, 0.575]], "Te": [[13.566, 5.84, 13.198], [2.176, 4.722, 1.432], [4.289, 11.258, 13.206], [6.179, 11.812, 5.841], [13.583, 6.591, 9.745], [3.762, 12.993, 2.975], [8.341, 6.493, 7.34], [1.516, 9.683, 10.637], [3.98, 3.917, 12.585], [7.077, 7.727, 3.504], [8.33, 3.874, 1.988], [3.431, 6.925, 4.651], [13.494, 11.083, 4.706], [7.979, 2.611, 5.726], [9.384, 12.983, 4.114], [10.965, 8.814, 6.984], [4.741, 9.08, 7.851], [4.662, 2.442, 2.633], [9.297, 1.355, 9.558], [3.17, 4.86, 8.385], [0.26, 12.96, 0.588], [3.708, 0.496, 13.585], [7.372, 10.071, 1.65], [10.225, 11.483, 9.988], [0.848, 8.176, 6.663], [6.706, 12.549, 10.55], [8.628, 11.803, 13.872], [11.34, 3.596, 7.542], [11.078, 1.205, 1.207], [1.044, 1.822, 7.872], [7.174, 6.096, 13.722], [11.149, 9.493, 2.232], [7.589, 1.37, 13.198]]}}, "run_times": ["melt and quench on a learned NEP in LAMMPS, and an anneal on PET-MAD-S 1.6, 6 runs (97 to 103 atoms): 856 to 1,201 s each on 4 vCPUs (AMD EPYC).", "r²SCAN+rVV10 relaxation in VASP, 6 runs (97 to 103 atoms): 456 to 2,819 s each on 16 vCPUs (AMD EPYC, Intel Xeon).", "r²SCAN response to a field in VASP, 3 runs (97 to 103 atoms): 2,235 to 6,406 s each on 16 vCPUs (AMD EPYC, Intel Xeon).", "r²SCAN+rVV10 elastic constants in VASP, 6 runs (97 to 103 atoms): 969 to 1,915 s each on 16 vCPUs (AMD EPYC, Intel Xeon).", "HSE06 levels in VASP, 4 runs (97 to 103 atoms): 169 to 227 s each on 16 vCPUs (AMD EPYC, Intel Xeon).", "r²SCAN optical spectrum in VASP, 4 runs (97 to 103 atoms): 448 to 706 s each on 16 vCPUs (AMD EPYC, Intel Xeon).", "r²SCAN+rVV10 force constants in VASP, 2 runs (103 atoms): 400 to 671 s each on 16 vCPUs (AMD EPYC, Intel Xeon).", "r²SCAN response to a field in VASP, with no result: 7,959 s on 16 vCPUs (AMD EPYC)."]}